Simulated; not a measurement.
{"formula": "C16H20CuN4O6", "space_group": "P-1", "property": "orbital make-up of the electronic states", "method": {"name": "r²SCAN+rVV10, with Löwdin's projections of the states", "program": "our DFT code", "known_error": "In our tests on 61 crystals, our DFT code and VASP agreed within 0.05 eV on a centre and 1 point on a share nine times in ten, but another choice of orbitals often changes a share by 10 to 60% of itself, and typically moves a centre by 0.1 eV, or by 0.3 for an early metal's d and 0.7 for a metal's p."}, "notes": ["Our DFT code projects the states on free atoms' orbitals, made orthogonal by Löwdin's method, and our own script averages over energy, so counts and shares are approximate.", "A shell's centre is the mean energy of the middle 80% of its filled states, over all its element's atoms, and its marks are the means around their 10% and 90% points. Its count includes its share of the bonds, so a formally empty shell has one too.", "Energies are from the valence-band top, and states are counted down to −12 eV. A shell may have gaps between its marks, so its centre is a mean and needn't be a level. Weight in a distant band can pull a mark far out, and the centre too.", "The shares of the highest filled and the lowest empty state are means over any states that are degenerate with them. Those within 0.3 eV can differ, since a flatter band nearby can outweigh that state.", "The rest of the states lies in shells that aren't named, such as most elements' outer s, or in no orbital, as between the atoms. Most metals' empty p shells aren't projected on, so their neighbours' counts and shares take in part of that weight.", "The remaining notes are on the crystal's structure and ground state.", "r²SCAN binds monovalent Cu in oxides too weakly against divalent Cu and the metal, by about 0.1 eV for each Cu atom in our test against measurement. So it makes Cu₂O unstable against CuO and Cu, though the real one is stable.", "Without a U, the gap in r²SCAN+rVV10 of a compound with moments on an open d shell can be several times too narrow.", "r²SCAN+rVV10 can choose the wrong magnetic order, or give one to a crystal that really has none."], "caution": "Some of these results are doubtful; see the notes after them.", "structure": {"cell": {"a": 4.156, "b": 9.444, "c": 11.215, "alpha": 75.07, "beta": 85.74, "gamma": 79.32}, "sites": [["N", "2i", 0.2695, 0.9249, 0.87], ["N", "2i", 0.4025, 0.087, 0.2915], ["H", "2i", 0.0898, 0.4841, 0.1289], ["H", "2i", 0.1431, 0.2522, 0.4478], ["H", "2i", 0.1964, 0.8251, 0.3697], ["H", "2i", 0.1379, 0.71, 0.899], ["H", "2i", 0.2014, 0.4896, 0.753], ["H", "2i", 0.2431, 0.5739, 0.3382], ["H", "2i", 0.2596, 0.5168, 0.4816], ["H", "2i", 0.3234, 0.4338, 0.9102], ["H", "2i", 0.4547, 0.3062, 0.304], ["H", "2i", 0.4814, 0.8947, 0.2163], ["Cu", "1a", 0, 0, 0], ["C", "2i", 0.0356, 0.2914, 0.8598], ["C", "2i", 0.0821, 0.1415, 0.4697], ["C", "2i", 0.114, 0.902, 0.4267], ["C", "2i", 0.1278, 0.4418, 0.8481], ["C", "2i", 0.1968, 0.0435, 0.3961], ["C", "2i", 0.2816, 0.7887, 0.8454], ["C", "2i", 0.4635, 0.9972, 0.787], ["C", "2i", 0.4829, 0.7796, 0.7453], ["O", "2i", 0.1598, 0.1876, 0.9499], ["O", "2i", 0.1571, 0.7237, 0.2146], ["O", "2i", 0.294, 0.4836, 0.4064]], "relaxed_in": "r²SCAN+rVV10", "starting_structure": "a measured one from the Crystallography Open Database"}, "values": {"filled_shells": {"N 2p": {"electrons_per_atom": 3.3, "centre_eV": -5.71, "lower_mark_eV": -10.3, "upper_mark_eV": -2.0}, "H 1s": {"electrons_per_atom": 0.6, "centre_eV": -6.41, "lower_mark_eV": -9.8, "upper_mark_eV": -4.0}, "Cu 3d": {"electrons_per_atom": 9.3, "centre_eV": -2.28, "lower_mark_eV": -4.6, "upper_mark_eV": -1.1}, "C 2p": {"electrons_per_atom": 2.7, "centre_eV": -5.38, "lower_mark_eV": -9.5, "upper_mark_eV": -1.3}, "O 2p": {"electrons_per_atom": 4.8, "centre_eV": -3.86, "lower_mark_eV": -8.0, "upper_mark_eV": -1.3}}, "shares_within_0.3_eV_of_the_valence_band_top_percent": {"C 2p": 27, "O 2p": 24, "Cu 3d": 23, "N 2p": 19, "H 1s": 1, "the rest": 7}, "shares_within_0.3_eV_of_the_conduction_band_bottom_percent": {"Cu 3d": 58, "O 2p": 19, "N 2p": 11, "C 2p": 3, "H 1s": 1, "the rest": 9}, "shares_of_the_highest_filled_state_percent": {"O 2p": 33, "Cu 3d": 30, "N 2p": 17, "C 2p": 10, "H 1s": 1, "the rest": 9}, "shares_of_the_lowest_empty_state_percent": {"Cu 3d": 58, "O 2p": 19, "N 2p": 11, "C 2p": 3, "H 1s": 1, "the rest": 9}, "other_spins_edge_below_the_valence_band_top_eV": 0.14, "other_spins_edge_above_the_conduction_band_bottom_eV": 1.13, "top_and_bottom_have_opposite_spins": true}, "ground_state": {"method": "r²SCAN+rVV10", "program": "our DFT code", "energy_above_hull_meV_per_atom": 182, "magnetic_order": "ferromagnetic", "kind_of_order_is_decided_in_this_method": false}, "notes_on_the_results": {"notes": ["What a shell has below the lowest energy that is counted, as in the 2s bands of N, O and F, is left out, so its count can be short. That limit may run through a band here, so the marks and centres of N 2p may depend on it.", "The remaining notes are on the crystal's structure and ground state.", "Its volume ends 7% smaller and its cell's a ends 12% shorter than in the measured structure from which it began. The calculation leaves out thermal and zero-point expansion.", "The magnetic order is undecided, since the lowest states are too close to rank with confidence."]}, "run_times": {"this_property": ["Our DFT code, r²SCAN+rVV10 single point with density of states (47 atoms, 54 k-points, 490-point k-mesh for the density of states, spin-polarised): 2.8 min on 16 vCPUs (AMD EPYC)."]}}